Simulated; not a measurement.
{"formula": "TiIr4Zn3", "space_group": "I4/mmm", "property": "plasma frequency and Fermi velocity", "method": {"name": "r²SCAN", "program": "The DFT code and BoltzTraP2 26.3.1", "known_error": "In our tests on 28 metals, its plasma frequencies missed the measured ones by 13% in the median and were mostly too high, most of all in the magnets Fe and FeSn, at 1.7 and 2.6 times the measured."}, "notes": ["BoltzTraP2 interpolated the bands from 180 irreducible k-points. The sums over the Fermi surface are at 300 K, without spin–orbit coupling. The plasma frequency is Drude's, unscreened. All electrons are taken to have one mean free path λ, which isn't calculated. Correlations that make electrons heavier are left out."], "structure": {"cell": {"a": 4.276, "c": 12.051}, "sites": [["Ti", "2a", 0, 0, 0], ["Ir", "8g", 0, 0.5, 0.1268], ["Zn", "2b", 0, 0, 0.5], ["Zn", "4e", 0, 0, 0.2513]], "relaxed_in": "r²SCAN", "starting_structure": "a calculated one from the Alexandria database"}, "values": {"plasma_frequency_eV": 5.52, "rms_fermi_velocity_1e5_m_per_s": 7.04, "resistivity_times_mean_free_path_1e-16_ohm_m2": 11.6, "lowest_plasma_frequency_eV": 5.35, "highest_plasma_frequency_eV": 5.6, "resistivity_times_mean_free_path_along_best_axis_1e-16_ohm_m2": 11.4, "resistivity_times_mean_free_path_along_worst_axis_1e-16_ohm_m2": 12.1}, "ground_state": {"method": "r²SCAN", "program": "dft", "energy_above_hull_meV_per_atom": 31, "magnetic_order": "none"}, "notes_on_the_results": {"notes": ["The plasma frequency is 5.60 eV in the ab plane and 5.35 along c, with a root mean square of 5.52. On their own k-mesh, these sums have 0.32 states per eV and atom at the Fermi level.", "The resistivity times λ is 11.4 × 10⁻¹⁶ Ω m² in the ab plane and 12.1 along c, with a harmonic mean of 11.6."]}, "run_times": {"this_property": ["r²SCAN single point with band energies, 2 runs (8 atoms, 400 k-points): 12 s (bands at 87 k-points) and 23 s (bands at 180 k-points) on 4 vCPUs (AMD EPYC).", "r²SCAN single point with band energies (8 atoms, 400 k-points, bands at 320 k-points): 15 s on 16 vCPUs (AMD EPYC).", "BoltzTraP2, band interpolation and Boltzmann transport, 2 runs (8 atoms, 6 bands): 13 s (87 irreducible k-points) and 14 s (180 irreducible k-points) on 4 vCPUs (AMD EPYC).", "Together these used 8.1 vCPU-minutes."]}}